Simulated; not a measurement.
{"formula": "ScPtGaAl", "space_group": "C2/m", "property": "relaxed structure and formation energy", "method": {"name": "r²SCAN", "program": "dft", "known_error": "On alloys and other crystals with few anions or none in our tests, it missed measured formation enthalpies by 0.05 eV per atom and volumes by 1.5% on average. Its competing phases and elements may have used any of our builds. Put on one zero, their energies agreed within 0.13 meV per atom in nine of ten, but about one magnetic run in fifty ended in another state."}, "notes": ["A learned potential took the relaxation's first steps, and DFT finished it. No distortion of lower symmetry was looked for, except any that an order of spins or orbitals brings, so the crystal may be unstable against one.", "The values with spin–orbit coupling rest on a further run, with no atom moved. All the others leave it out.", "The hull is built from a list of measured and predicted phases of these elements, in the same method. Most of those were relaxed by a learned potential and then loosely by DFT, which in a few left the potential's cell as it was.", "In our tests the cohesive energies of 22 transition metals missed by 0.4 eV per atom on average, and a compound carries its elements' errors in proportion.", "The states at the Fermi level are averaged over about 0.1 eV.", "The formation energy is relative to hcp Sc (ferromagnetic in r²SCAN, unlike the real metal; the moments lower that metal by about 40 meV per Sc atom), fcc Pt, α-Ga and fcc Al.", "Our list of phases has no other structure of this formula, so none was compared."], "structure": {"cell": {"a": 9.759, "b": 4.188, "c": 6.681, "beta": 90.61}, "sites": [["Sc", "4i", 0.0776, 0, 0.2549], ["Pt", "4i", 0.2068, 0, 0.7485], ["Ga", "4i", 0.3709, 0, 0.4521], ["Al", "4i", 0.3602, 0, 0.0527]], "relaxed_in": "r²SCAN", "before_relaxation": {"source": "a calculated one from the Open Quantum Materials Database", "space_group": "C2/m", "cell": {"a": 9.818, "b": 4.212, "c": 6.71, "beta": 90.53}, "sites": [["Sc", "4i", 0.0782, 0, 0.2531], ["Pt", "4i", 0.2062, 0, 0.7506], ["Ga", "4i", 0.3707, 0, 0.4533], ["Al", "4i", 0.3624, 0, 0.0523]]}}, "values": {"formation_energy_eV_per_atom": -1.008, "energy_above_hull_meV_per_atom": 23, "cohesive_energy_eV_per_atom": 5.04, "band_gap_eV": 0.0, "states_at_fermi_level_per_eV_per_atom": 0.37, "unenhanced_sommerfeld_coefficient_mJ_per_K2_per_mol_of_atoms": 0.88, "density_g_per_cm3": 8.19, "volume_Å3_per_atom": 17.06, "magnetic_order": "none", "formation_energy_with_spin_orbit_eV_per_atom": -1.002, "band_gap_with_spin_orbit_eV": 0.0, "states_at_fermi_level_with_spin_orbit_per_eV_per_atom": 0.38, "dimensions_of_bonding": 3, "is_polar": false, "nearest_neighbours_Å": {"Pt–Al": 2.51, "Pt–Ga": 2.56, "Sc–Pt": 2.77}, "neighbours": {"Sc": "3 Pt (1 at 2.77 and 2 at 2.97 Å), 5 Ga (2 at 2.91, 1 at 3.14 and 2 at 3.20 Å), 5 Al (2 at 3.00, 1 at 3.08 and 2 at 3.26 Å) and 2 Sc at 3.62 and 3.71 Å [2 more Pt at 3.52 to 3.62 Å]", "Pt": "3 Al (1 at 2.51 and 2 at 2.57 Å), 3 Ga (1 at 2.56 and 2 at 2.59 Å) and 3 Sc (1 at 2.77 and 2 at 2.97 Å)", "Ga": "3 Pt (1 at 2.56 and 2 at 2.59 Å), 1 Ga at 2.59 Å, 1 Al at 2.67 Å and 5 Sc (2 at 2.91, 1 at 3.14 and 2 at 3.20 Å)", "Al": "3 Pt (1 at 2.51 and 2 at 2.57 Å), 1 Ga at 2.67 Å, 3 Al (1 at 2.83 and 2 at 3.08 Å) and 5 Sc (2 at 3.00, 1 at 3.08 and 2 at 3.26 Å)"}, "lowest_mixture_of_other_formulas": [{"formula": "Sc3PtGa5", "space_group": "P-62m", "share_of_atoms": 0.45, "formation_energy_eV_per_atom": -0.868, "structure_is_by_analogy": true}, {"formula": "ScPtAl", "space_group": "Pnma", "share_of_atoms": 0.3, "formation_energy_eV_per_atom": -1.232, "structure_is_by_analogy": true}, {"formula": "Pt2Al3", "space_group": "P-3m1", "share_of_atoms": 0.25, "formation_energy_eV_per_atom": -1.083, "structure_is_from": "the Materials Project"}], "energy_above_that_mixture_meV_per_atom": 23}, "notes_on_the_results": {"notes": ["No lower state came from starting with parallel or opposed spins."]}, "run_times": {"relaxation_and_ground_state": ["The learned potential PET-MAD, first guess at the structure, which DFT may not use (8 atoms): 10 s on 4 vCPUs (Intel Xeon).", "r²SCAN single point, 7 runs (8 atoms): from 13 s (240 k-points, light settings) to 38 s (240 k-points, spin-polarised, light settings) on 4 vCPUs (Intel Xeon), summing to 2.7 min.", "r²SCAN single point, 5 runs: from 4 s (8 atoms, 750 k-points) to 59 s (16 atoms, 144 k-points, spin-polarised, light settings) on 16 vCPUs, summing to 1.8 min.", "r²SCAN relaxation, 2 runs (8 atoms): 15 s (750 k-points, 4 steps) and 18 s (288 k-points, 6 steps) on 16 vCPUs.", "r²SCAN single point with band energies (8 atoms, 320 k-points, bands at 424 k-points): 7 s on 16 vCPUs (AMD EPYC).", "r²SCAN single point with density of states (8 atoms, 162 k-points, 1,296-point k-mesh for the density of states): 12 s on 16 vCPUs (Intel Xeon).", "r²SCAN+SOC single point with density of states (8 atoms, 162 k-points, 1,296-point k-mesh for the density of states): 17 s on 16 vCPUs (AMD EPYC).", "Together these used 58 vCPU-minutes."]}}